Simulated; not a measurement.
{"formula": "ZnSiO3", "space_group": "C2/c", "property": "point defect", "of": {"defect": "Cl on O's site", "site": ["O", "8f", 0.1207, 0.2606, 0.1253]}, "method": {"name": "r²SCAN supercell at one k-point, searched from several starting structures in PBEsol, relaxed in VASP, given its energies by single points in our DFT code, corrected for its size, and set against HSE06's band edges", "program": "VASP 6.6.1 for the supercells' structures, with our DFT code for their energies, our DFT code for the band edges and the permittivity, and pydefect 0.10.1 for the correction", "known_error": "Twenty donors' levels were 0.15 eV from measured ones on average, but the seven deeper than 0.1 eV were 0.4 off and the worst 1.4; formation energies were 0.5 eV off for Schottky and Frenkel pairs, nearly all in halides, and a like calculation of neutral oxygen vacancies was 0.8 eV off. All those tests but the oxygen vacancies' had VASP's energies for the supercells, and not our DFT code's. The cells weren't relaxed again in our DFT code, which would usually change the energies only slightly. A capture's relaxation and emission peak are more sensitive to that."}, "notes": ["The remaining notes are on the crystal's structure and ground state.", "The measured crystal that matches it was made under high pressure, and may be only metastable at normal pressure.", "The gap in r²SCAN is typically 20 to 30% too narrow, by our tests."], "caution": "Some of these results are doubtful; see the notes after them.", "structure": {"cell": {"a": 9.8, "b": 9.204, "c": 5.294, "beta": 111.72}, "sites": [["Zn", "4e", 0, 0.109, 0.25], ["Zn", "4e", 0, 0.766, 0.25], ["Si", "8f", 0.1976, 0.4154, 0.2334], ["O", "8f", 0.1207, 0.2606, 0.1253], ["O", "8f", 0.1231, 0.0865, 0.644], ["O", "8f", 0.1448, 0.4735, 0.4737]], "relaxed_in": "r²SCAN", "starting_structure": "a measured one from the Crystallography Open Database"}, "values": {"host_band_gap_eV": 5.54, "stable_charges": [1, 0, -1], "transition_levels": [{"charges": "+1/0", "above_valence_band_eV": 4.85, "below_conduction_band_eV": 0.69, "kind": "electron localised at the defect"}, {"charges": "0/-1", "above_valence_band_eV": null, "below_conduction_band_eV": null}], "formation_energy_with_fermi_level_at_valence_band_top_eV": {"+1": -1.49, "0": 3.37, "-1": 8.4}, "formation_energy_with_fermi_level_in_mid_gap_eV": 1.28, "growth_for_these_energies": {"favours_the_defect": "most", "chemical_potentials_from_elements_at_0_K_eV": {"Cl": -2.07, "O": -3.39}, "in_equilibrium_with": ["the phases into which the crystal would decompose, in its place", "elemental Zn", "solid SiO₂ from the Materials Project", "solid ZnCl₂ from the Materials Project"]}, "unpaired_electrons": {"+1": 0, "0": 1, "-1": 0}, "capture_of_a_carrier": {"charge_before": 0, "captures": "hole", "zero_phonon_line_eV": 4.85, "relaxation_energy_eV": 1.34, "mean_phonon_energy_meV": 55, "huang_rhys_factor": 24.3, "classical_barrier_to_nonradiative_capture_eV": 2.31, "emission_peak_if_radiative_eV": 3.52, "emission_width_at_300_K_eV": 0.72}}, "ground_state": {"method": "r²SCAN", "program": "our DFT code", "energy_above_hull_meV_per_atom": 28, "magnetic_order": "none"}, "notes_on_the_results": {"notes": ["Charges from +1 to −1 were calculated, in a supercell of 80 atoms whose images lie 9.8 Å apart. There, at one mean-value k-point, away from Γ, VASP relaxed eleven defect structures with PBEsol, and then, with r²SCAN, the best at each charge that the defect held. A relaxation stops, often at its first step in the second functional, once it is predicted to gain under 4 meV more in the first or 8 meV in the second, and that gain is counted. One that runs out of steps may have up to 50 meV left. The size correction (after Kumagai and Oba) uses a static permittivity of 6.1 to 9.9 by axis. Of three sites it is on the one that is lowest at a charge of +1, by 0.24 and 1.07 eV in PBEsol. Its other charges were started only there, and on another site its levels may differ.", "Aligned by the mean electrostatic potential, HSE06's valence-band top lies 0.98 eV below r²SCAN's, and its conduction-band bottom 0.37 eV above r²SCAN's, whose gap is 4.19 eV with the supercell's settings. Unless it is said below, a deep level stays put while those edges move, so its depth changes by that edge's shift.", "The formation energies and levels are from single points in our DFT code with r²SCAN, at the same k-point, on the structures that VASP relaxed: the perfect cell's and the defect's at charges of +1, 0 and −1, and also as the trapped electron distorts it. The elements' energies are our DFT code's too, as the chemical potentials are. The structures, the spins, the orbitals that decide which states count and the relaxation that follows a capture are VASP's. So are r²SCAN's own gap and band edges above, and the energy by which the perfect crystal traps a carrier, which therefore compares only roughly with the energies here.", "At the level (+1/0) the electron is localised on a single Zn (one with 1 Cl and 3 O neighbours). Its energy is taken from the orbital that it fills, in the distorted cell with that orbital empty, since r²SCAN would spread it out, and moves with the conduction-band bottom from r²SCAN to HSE06. The level (0/−1) isn't settled, since if the localised electron comes out too deep, it comes out too near the conduction band. The crossing (+1/−1) doesn't depend on that, and lies 4.95 eV above the valence-band top.", "At a charge of +1, it has 1 Si at 2.09 Å and 2 Zn at 2.32 to 2.53 Å, where O had 1 Si at 1.61 Å and 2 Zn at 1.91 to 2.09 Å, and lies 0.3 Å off the site. At a charge of −1, it has 2 Zn at 2.33 to 2.36 Å, 1 Si at 2.72 Å and 2 O at 2.73 to 2.82 Å, where O had 1 Si at 1.61 Å, 2 Zn at 1.91 to 2.09 Å and 2 O at 2.61 to 2.64 Å, and lies 0.7 Å off the site, and one Si atom has moved 0.9 Å away from the defect's site. At a charge of 0 the defect has the localised electron. 56% of its orbital is on one Zn, with 9% on one O and 8% on one Cl nearby. The Zn's 3 bonds to O, of 1.87 to 2.00 Å, lengthen by between 0.15 and 0.21 Å, and its bond to Cl, of 2.32 Å, lengthens by 0.33 Å. The Zn moves 0.36 Å relative to those neighbours.", "These energies put the crystal 28 meV per atom above its competing phases of other formulas, which is within the functional's error, so it is taken as level with them, which narrows the chemical potentials' range or fixes them.", "At a charge of 0 the defect can capture a hole from the valence-band top, which frees 4.85 eV. The atoms then move, by 4.1 amu^½ Å in mass-weighted distance, and give 1.34 eV to phonons, so the emission peaks at 3.52 eV. Of that relaxation, 0.42 eV is the correction for the cell's size, mostly for the ions' polarisation beyond it. The motion and its forces are only those within the cell. By the forces that set off that motion, the phonons' mean energy is 55 meV, and so the Huang–Rhys factor is 24. That makes the band 0.64 eV wide at half its height in the cold, and 0.72 eV at 300 K. The two states' parabolas cross 2.3 eV up, which is the classical barrier to capture without light. Any error in HSE06's gap passes into these energies. Stiff modes rule the phonons' mean energy, so the Huang–Rhys factor is a lower bound. The hole is taken from its band's edge, though by this method it first traps itself in this crystal, by 0.60 eV, which would lower the zero-phonon line by as much. In our tests in GaN, this method's emission peaks were 0.15 to 0.9 eV too low.", "These numbers aren't settled, and are only for information. Counted from the valence-band top, the runs put the level (0/−1) at 5.04 eV.", "Cl₂ and O₂ are taken as no richer than at 1000 K and 1 bar, and all else is at 0 K. With the Fermi level less than 1.49 eV above the valence-band top its energy is below zero, so it would form until it had pushed the Fermi level back.", "The charge 0 is stable by only 0.09 eV, which is within this method's error, so it may not be stable at all. Only the nearest neighbours are listed, so longer bonds may be left out. HSE06 often makes so wide a gap too narrow, by a few tenths of an eV or, in the widest, by over 2 eV, so levels may lie further from one edge or both than is given, and one just inside the true gap may be missed. The edges' error also passes into the formation energies of charged states, and of those with a shallow or localised carrier."]}, "run_times": {"this_property": ["Our DFT code, r²SCAN single point, 6 runs: from 14 s (20 atoms, 45 k-points) to 39 s (80 atoms, 1 k-point, spin-polarised) on 4 vCPUs (Intel Xeon), summing to 2.2 min.", "Our DFT code, HSE06 single point with band energies (20 atoms, 24 k-points, bands at 1 k-point): 40 s on 16 vCPUs (AMD EPYC).", "Our DFT code, r²SCAN single point with band energies, 2 runs (20 atoms, 90 k-points): 15 s (bands at 4 k-points) and 17 s (bands at 14 k-points) on 4 vCPUs.", "Our DFT code, r²SCAN DFPT Γ-point phonons, permittivity and Born charges with their ground state (20 atoms, 45 k-points, further k-points of its own for the field's response): 4 s on one H100 GPU.", "pydefect, finite-size charge corrections, 14 runs: 2 to 5 s each on 4 vCPUs (AMD EPYC), summing to 35 s.", "Its runs, timed or not, include those on the perfect crystal, and any on an element, but not those behind its hull of competing phases."]}}